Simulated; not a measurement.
{"formula": "Al2CS", "space_group": "P-4m2", "property": "point defect", "of": {"defect": "interstitial H"}, "method": {"name": "DD-RSH-CAM supercell at one k-point, with the atoms held where r²SCAN left them after a search in PBEsol, and corrected for its size", "program": "VASP 6.6.1, with our DFT code for the band gap and the permittivities, and pydefect 0.10.1 for the correction", "known_error": "Hydrogen's levels were 0.13 eV from measured ones on average in eight semiconductors."}, "notes": ["Charges from +1 to −1 were calculated, in a supercell of 64 atoms whose images lie 10.3 Å apart. There, at one mean-value k-point, away from Γ, VASP relaxed eleven defect structures with PBEsol, and then, with r²SCAN, the best at each charge that the defect held. A relaxation stops, often at its first step in the second functional, once it is predicted to gain under 4 meV more in the first or 8 meV in the second, and that gain is counted. One that runs out of steps may have up to 50 meV left. The size correction (after Kumagai and Oba) uses a static permittivity of 9.4 to 11.0 by axis.", "Only its likeliest places were calculated, so a lower one may have been missed. Only the nearest neighbours are listed, so longer bonds may be left out.", "A shallow level's depth isn't the hybrid's own, since the model takes its mass and permittivity from the study in r²SCAN."], "caution": "Some of these results are doubtful; see the notes after them.", "values": {"host_band_gap_eV": 1.53, "stable_charges": [1, 0], "transition_levels": [{"charges": "+1/0", "above_valence_band_eV": 1.49, "below_conduction_band_eV": 0.04, "kind": "shallow donor"}]}, "structure": {"cell": {"a": 3.443, "c": 5.131}, "sites": [["Al", "2g", 0, 0.5, 0.1885], ["C", "1a", 0, 0, 0], ["S", "1c", 0.5, 0.5, 0.5]], "relaxed_in": "r²SCAN", "starting_structure": "a calculated one from the Open Quantum Materials Database"}, "ground_state": {"method": "r²SCAN", "program": "our DFT code", "energy_above_hull_meV_per_atom": 48, "magnetic_order": "none"}, "notes_on_the_results": {"notes": ["VASP then ran DD-RSH-CAM on two of the defect's structures and on the perfect cell, with the atoms held. Those are the states that were stable in r²SCAN or might become so, and the hybrid hasn't tested any other charge. The valence-band top is the perfect cell's highest level, moved by r²SCAN's step from its k-point to the true top, and the gap of 1.5 eV is DD-RSH-CAM's by our DFT code. DD-RSH-CAM's share of exact exchange falls from 100% at short range to 16% at long range, which is the inverse of the crystal's electronic permittivity, and is half way between at 0.4 Å.", "As the Fermi level rises through the gap, the defect's charge goes from +1 to 0. (+1/0) is shallow: no deeper state of its electron was found, and a hydrogen-like model with a calculated band mass of 0.28 free-electron masses binds it by roughly 0.039 eV. No negative state was found to be stable in the gap.", "Counting from the valence-band top, the study from r²SCAN's energies, in HSE06's gap of 1.2 eV, has (+1/0) shallow, about 0.039 eV from the conduction-band bottom by a hydrogen-like model.", "At a charge of +1, it has 1 C at 1.12 Å.", "In DD-RSH-CAM some of the charge is in a band at a charge of 0, so that state is left out.", "These further numbers aren't settled. A state at a charge of 0 isn't counted, since some of the charge is in a band. If it is counted, then by DD-RSH-CAM's own states, at +1 and 0, (+1/0) lies 0.31 eV inside the conduction band. The energy of so spread an electron depends on the cell. At its one k-point, the perfect crystal's lowest empty level lies 0.83 eV above the conduction-band bottom, and the electron gains up to 0.29 eV by exchange with itself.", "The remaining notes are on the crystal's structure and ground state.", "The crystal lies 48 meV per atom above another structure of this formula, one from OQMD in space group I-42d.", "At its size, the gap in r²SCAN is typically 20 to 40% too narrow, by our tests, and can be under half the real one."]}, "run_times": {"this_property": ["Our DFT code, r²SCAN DFPT permittivity and Born charges with their ground state (4 atoms, 256 k-points, further k-points of its own for the field's response): 18 s on 4 vCPUs (AMD EPYC).", "Our DFT code, RPA@r²SCAN dielectric matrix at one q-point with its ground state (4 atoms, 8 k-points, 546 empty bands, 150 eV screening cutoff): 6 s on 4 vCPUs (Intel Xeon).", "Our DFT code, DD-RSH-CAM single point (4 atoms, 256 k-points): 8 s on 16 vCPUs (Intel Xeon).", "Our DFT code, DD-RSH-CAM's screened stand-in single point with band energies (4 atoms, 256 k-points, bands at 1 k-point): 13 s on 16 vCPUs (Intel Xeon).", "Our DFT code, r²SCAN single point (4 atoms, 150 k-points): 5 s on 4 vCPUs (Intel Xeon).", "Our DFT code, HSE06 single point with band energies (4 atoms, 256 k-points, bands at 1 k-point): 13 s on 16 vCPUs (Intel Xeon).", "Our DFT code, r²SCAN single point with band energies (4 atoms, 432 k-points, bands at 4 k-points): 8 s on 4 vCPUs (Intel Xeon).", "Our DFT code, r²SCAN DFPT Γ-point phonons, permittivity and Born charges with their ground state (4 atoms, 256 k-points, further k-points of its own for the field's response): 20 s on 4 vCPUs (AMD EPYC).", "pydefect, finite-size charge corrections, 12 runs: 2 to 3 s each on 4 vCPUs (AMD EPYC), summing to 32 s.", "Its runs, timed or not, include those on the perfect crystal, and the semilocal search for the defect's structures."]}}